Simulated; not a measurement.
{"series": "Be on Sc's site in different crystals", "what_changes": "the host, in order of its band gap", "about": "These values are gathered from the members' own records, and the series may have further members that aren't given here. A pair of members is compared in the methods that have both. The methods disagree on it if two put it in opposite orders, each by more than any stated margin, and it's otherwise too close to tell if one is within that margin. Signs are counted likewise. A percentage is null where the mean size is within the margin. Agreement between methods doesn't show that they're right.", "quantities": [{"quantity": "the acceptor level, at which it turns negative, in eV above the valence-band top", "methods_and_checks": ["Each member is one guest atom in a supercell at one k-point, corrected for the cell's size, and usually by a larger cell in r²SCAN, which in narrow gaps has four. With VASP its structures were searched for in PBEsol and relaxed in r²SCAN, with rVV10 where that is named. The hybrids HSE06 and DD-RSH-CAM, in our DFT code, start mainly from those and from each other's, and r²SCAN's levels are set against HSE06's band edges, so the three aren't independent. Spin–orbit coupling is left out. Where an element has several sites, members may be on different ones. A value that isn't settled is left out, and the members' own records have further doubts. On 104 measured levels r²SCAN was 14% of the gap off on average, which passed our mark. It missed on 3d metals on a site and in Ge. On 105 measured levels HSE06 was 13% of the gap off on average, which passed our mark. It missed on 3d metals on a site, on interstitials and in Ge. On 98 measured levels DD-RSH-CAM was 16% of the gap off on average, which passed our mark. It missed on 3d metals on a site, on interstitials, in Ge, on single acceptors, on interstitial hydrogen and on 3d metals. The tests of the method as it's run here weren't blind: the calculation, and our rules for which values count, were refined after results on those cases had been seen, though nothing was fitted to them. In earlier blind tests against measurement, all three passed our mark on hydrogen and missed it on single donors, and r²SCAN passed it on 3d metals and missed it on single acceptors. A level in the gap is never negative, so the tally of signs says nothing here."], "members": [{"member": "Sc2O3 (Ia-3)", "note": "It is (+1/−1) in HSE06 and DD-RSH-CAM. It rests on a trapped carrier's orbital in r²SCAN.", "r²SCAN": 1.46, "HSE06": 1.45, "DD-RSH-CAM": 2.34}, {"member": "ScAl7N8 (Cm)", "note": "It rests on a trapped carrier's orbital in r²SCAN. In DD-RSH-CAM a state came from a start with a further trapped hole, which r²SCAN wasn't given.", "r²SCAN": 1.52, "HSE06": 1.25, "DD-RSH-CAM": 1.93}], "agreement": {"margin": 0.05, "all methods": {"on_each_member's_sign": {"agree": 2, "disagree": 0}, "on_each_pair's_order": {"agree": 0, "disagree": 1}}, "HSE06 against r²SCAN": {"on_each_member's_sign": {"agree": 2, "disagree": 0}, "on_each_pair's_order": {"agree": 0, "disagree": 1}, "mean_difference": -0.14, "mean_absolute_difference_as_percent_of_the_mean_size": 9.4, "mean_absolute_difference_in_changes_between_members_as_percent_of_their_mean_size": 433.3}, "DD-RSH-CAM against r²SCAN": {"on_each_member's_sign": {"agree": 2, "disagree": 0}, "on_each_pair's_order": {"agree": 0, "disagree": 1}, "mean_difference": 0.645, "mean_absolute_difference_as_percent_of_the_mean_size": 43.3, "mean_absolute_difference_in_changes_between_members_as_percent_of_their_mean_size": 783.3}}}, {"quantity": "formation energy from the elements at 0 K, with the Fermi level in mid-gap, in eV", "methods_and_checks": ["The guest comes from its element at 0 K, and any atom that it replaces returns to its own, so no compound limits their chemical potentials. The Fermi level is in the middle of HSE06's gap, and each method has its own lowest charge there. The elements have r²SCAN's structures and magnetic orders in each method, but for weak moments and moves worth under 0.05 eV, and any change that r²SCAN found in a larger supercell is added in each. Unless it's noted otherwise, the r²SCAN and rev-vdW-DF2 values are VASP's, shifted by our DFT code's difference from it on single points in r²SCAN. The HSE06 value comes from the same code and supercells as its levels, with no dispersion forces. The rev-vdW-DF2 value comes from single points in VASP on r²SCAN's structures and spins, at each charge within 0.5 eV of the lowest in r²SCAN. HSE06's and rev-vdW-DF2's formation energies haven't been checked against measurements."], "members": [{"member": "Sc2O3 (Ia-3)", "note": "HSE06's value rests on elemental Sc, and a hybrid is poorly suited to a metal with partly filled d bands.", "r²SCAN": 4.89, "HSE06": 5.07, "rev-vdW-DF2": 4.48}, {"member": "ScAl7N8 (Cm)", "note": "HSE06's value rests on elemental Sc, and a hybrid is poorly suited to a metal with partly filled d bands. In DD-RSH-CAM a state came from a start with a further trapped hole, which r²SCAN wasn't given.", "r²SCAN": 1.75, "HSE06": 1.82, "rev-vdW-DF2": 1.38}], "agreement": {"margin": 0.1, "all methods": {"on_each_member's_sign": {"agree": 2, "disagree": 0}, "on_each_pair's_order": {"agree": 1, "disagree": 0}}, "HSE06 against r²SCAN": {"on_each_member's_sign": {"agree": 2, "disagree": 0}, "on_each_pair's_order": {"agree": 1, "disagree": 0}, "mean_difference": 0.125, "mean_absolute_difference_as_percent_of_the_mean_size": 3.8, "mean_absolute_difference_in_changes_between_members_as_percent_of_their_mean_size": 3.5}, "rev-vdW-DF2 against r²SCAN": {"on_each_member's_sign": {"agree": 2, "disagree": 0}, "on_each_pair's_order": {"agree": 1, "disagree": 0}, "mean_difference": -0.39, "mean_absolute_difference_as_percent_of_the_mean_size": 11.7, "mean_absolute_difference_in_changes_between_members_as_percent_of_their_mean_size": 1.3}}}]}